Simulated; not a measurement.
{"material": "amorphous SiO₂/largely crystalline HfO₂ with an oxide layer of 75% La and 25% Ba", "family": "dipole layers between amorphous silica and largely crystalline hafnia", "design": {"dopant": "La", "codopant": "Ba", "share": 25}, "added_cations_1e14_per_cm2": {"Ba": 1.81, "La": 5.44}, "method": "Learned potentials made this structure. NEP89 quenched the two films, and PET-MAD relaxed them, and then, with every mass set to 25 u, melted the middle of the stack at 5000 K, held it at 3200 K for 4.5 ps, cooled it to 1400 K in 9 ps and then to 100 K, and relaxed it. r²SCAN at 500 eV (PAW, Γ point, dipole correction) then relaxed it for up to 12 steps, towards 0.12 eV/Å. Atoms tagged 0 stayed where the potentials put them, and those tagged 2 moved as one body. The undoped stacks' and crystalline oxides' values were calculated beforehand in the DFT code, with the same PAW files. A threshold shift is the vacuum step of a blank, which is the same stack with a layer of HfO₂, less this stack's.", "check_against_measurements": "This method missed its check: for six elements, differences between mean shifts were 0.32 V off, where 0.25 was allowed and predicting no change gives 0.44. That supports a large change's direction, and not its size. The other quantities are unchecked. No measured shift was compared for Ba.", "limits": "There is no silicon channel, gate metal or fixed charge, and the layer was put at the interface by hand. The potentials have no explicit long-range electrostatics. PET-MAD's energies favour large dipoles more than r²SCAN's do, so it probably exaggerates differences between layers. The slab's free faces can set its gap. The melt's height is fixed by an assumed volume for each oxide, which the added thickness mostly repeats.", "note": "This is one small glass. Its step scatters from glass to glass by 0.6 to 1.2 V, depending on the layer, so only the mean of many is a prediction. A state's shares are as the DFT code divides it among the atoms, and another division would give other shares.", "zero_of_the_shifts": "The blank only adds HfO₂ to HfO₂, which should shift nothing, yet its vacuum step lies 0.26 ± 0.05 V from that of the stack with no layer, for an unknown cause. So the zero of these shifts is unsure by about that much, and those from the blank were mostly more negative than the measured ones.", "threshold_shift_of_all_cells_V": {"mean": -0.888, "standard_error": 0.074, "cells": 128, "mean_from_the_stack_with_no_layer": -0.624}, "r2SCAN": {"vacuum_step_hafnia_less_silica_eV": -0.531, "slab_gap_eV": 4.212, "highest_filled_state_shares": {"O": 0.95, "Si": 0.0, "Hf": 0.05, "La": 0.0, "Ba": 0.0}, "lowest_empty_state_shares": {"O": 0.47, "Si": 0.02, "Hf": 0.06, "La": 0.3, "Ba": 0.14}, "threshold_shift_V": -1.393, "largest_force_left_eV_per_angstrom": 0.257, "dopants": {"Ba": {"effective_coordination_number": 5.3, "oxygen_bond_angstrom": 2.722, "share_of_its_oxygens_on_Si": 0.8, "share_of_its_oxygens_on_Hf": 0.2}, "La": {"effective_coordination_number": 5.46, "oxygen_bond_angstrom": 2.422, "share_of_its_oxygens_on_Si": 0.5, "share_of_its_oxygens_on_Hf": 0.57}}, "Si_O_Si_bridges": 41, "oxygens_on_one_Si": 14, "O_O_bonds": 0}, "structure_from_the_learned_potentials": {"cell_angstrom": [10.5, 10.5, 30.0], "elements": "O O O O O Si O Si O O O O Si O Si O Si O Si O O O O Si O Si Si Si O Si O O O Si O Si Si O Si Si O O Si O O Si O Si O O O O O O O Si Si O O O O Si O O O O O O Si O O Si O O O O Hf O Hf Hf Hf Hf O O O O O O O Hf O O O O O O Hf O Hf Hf O O O O O O Hf O O O O Hf O Hf O O O Hf O Hf O O O O Hf O O O O O Hf Hf Hf O O Hf Hf O O Hf O Hf Hf Hf O La O La Ba O O La La O O La O O La Ba O O O", "tags": "1110100010101001100111111110100100011111110100100011001110100000010000101121112222212122212111212212111121221121212122222211221222121111121121121111111111111111111", "positions_angstrom": [[3.496, 2.166, 9.948], [2.831, 7.578, 10.064], [5.28, 7.025, 11.195], [7.817, 4.798, 8.216], [5.166, 2.294, 17.201], [1.522, 1.25, 6.465], [5.402, 3.393, 7.959], [4.64, 0.647, 6.596], [5.187, 0.095, 13.256], [2.52, 8.545, 5.645], [4.01, 5.011, 9.932], [1.077, 5.396, 6.946], [4.183, 0.73, 9.572], [9.558, 6.74, 8.177], [8.636, 4.002, 7.06], [9.406, 1.25, 9.704], [5.545, 7.112, 15.261], [3.071, 0.876, 6.351], [10.462, 2.067, 8.819], [3.678, 2.674, 19.531], [2.036, 4.934, 14.204], [9.414, 5.267, 10.462], [4.398, 3.936, 13.443], [2.978, 4.574, 12.972], [1.165, 9.594, 13.278], [9.442, 5.812, 12.093], [5.884, 9.884, 14.542], [1.106, 8.886, 6.362], [6.47, 4.777, 11.89], [4.436, 5.568, 5.964], [0.708, 10.421, 5.902], [0.836, 2.886, 9.974], [4.964, 9.688, 5.963], [10.241, 6.297, 6.758], [1.336, 2.779, 5.86], [6.016, 0.731, 11.993], [3.815, 6.441, 10.735], [6.006, 2.366, 12.024], [5.974, 3.681, 13.06], [1.138, 0.703, 13.08], [5.77, 7.51, 16.873], [1.704, 7.788, 16.319], [2.011, 4.146, 6.492], [7.55, 0.33, 11.914], [1.316, 8.785, 7.989], [4.153, 4.334, 8.444], [1.856, 1.023, 11.621], [5.995, 3.208, 6.435], [0.04, 7.7, 5.98], [4.352, 5.691, 7.585], [3.14, 6.034, 12.176], [7.347, 6.602, 9.822], [7.597, 3.036, 6.329], [9.241, 5.176, 6.09], [2.931, 10.199, 9.536], [2.128, 2.408, 10.838], [6.732, 6.288, 11.32], [9.753, 3.099, 7.801], [8.024, 6.758, 12.22], [5.626, 4.54, 5.57], [3.855, 8.33, 7.884], [4.02, 8.399, 6.254], [4.667, 7.1, 5.518], [5.421, 1.825, 5.831], [1.115, 1.322, 8.01], [5.208, 0.247, 10.688], [2.792, 3.655, 7.845], [5.012, 0.698, 8.181], [2.661, 8.774, 8.906], [3.067, 4.83, 5.45], [10.094, 1.207, 12.889], [8.626, 5.834, 9.146], [2.341, 10.126, 16.968], [5.717, 0.379, 20.904], [2.231, 2.028, 24.549], [3.942, 7.37, 15.074], [3.931, 9.387, 20.414], [7.417, 5.564, 18.6], [7.481, 8.426, 24.122], [2.229, 5.839, 23.026], [0.481, 8.427, 24.124], [0.481, 3.175, 24.124], [7.481, 6.952, 22.734], [9.492, 4.441, 12.909], [0.48, 9.677, 22.539], [1.829, 1.611, 14.207], [0.481, 1.704, 22.734], [5.732, 7.28, 24.548], [0.481, 4.427, 22.541], [5.766, 6.907, 19.076], [9.229, 9.72, 24.495], [2.284, 0.332, 20.88], [7.65, 8.072, 19.1], [4.717, 5.214, 18.562], [9.23, 2.028, 24.548], [0.919, 2.59, 19.636], [3.981, 8.425, 24.125], [7.48, 1.703, 22.734], [3.56, 8.525, 16.823], [5.73, 5.839, 23.026], [7.16, 0.25, 18.782], [9.2, 10.42, 20.79], [5.822, 3.15, 20.628], [2.336, 8.252, 20.752], [2.23, 7.279, 24.55], [0.095, 8.076, 19.144], [5.73, 0.59, 23.023], [9.23, 7.278, 24.549], [5.657, 8.31, 20.619], [9.616, 10.463, 16.876], [3.978, 4.425, 22.543], [0.77, 9.368, 20.568], [7.48, 9.676, 22.538], [0.457, 9.092, 17.344], [3.979, 9.675, 22.54], [6.881, 3.299, 14.296], [2.228, 9.72, 24.498], [2.23, 0.59, 23.024], [0.481, 6.953, 22.735], [9.231, 0.591, 23.023], [5.73, 2.03, 24.548], [5.73, 4.471, 24.5], [4.096, 0.226, 18.847], [9.208, 5.785, 20.771], [7.48, 3.175, 24.124], [3.981, 1.703, 22.735], [9.124, 3.168, 20.635], [3.98, 6.952, 22.738], [7.478, 4.426, 22.541], [2.228, 4.47, 24.501], [7.489, 4.257, 20.315], [9.231, 5.84, 23.025], [7.284, 9.578, 20.448], [10.354, 5.0, 18.482], [5.79, 5.706, 20.846], [2.303, 1.387, 18.778], [4.102, 4.422, 20.335], [9.23, 4.469, 24.497], [2.232, 5.163, 20.772], [5.598, 1.722, 19.154], [5.731, 9.721, 24.497], [0.364, 4.353, 20.34], [9.235, 6.625, 18.674], [3.981, 3.175, 24.125], [7.358, 2.923, 18.63], [9.325, 1.554, 18.961], [4.727, 9.87, 15.718], [7.656, 9.314, 16.843], [0.308, 3.41, 15.272], [7.143, 0.164, 15.076], [4.013, 8.026, 18.694], [8.734, 2.493, 11.682], [3.573, 1.471, 15.699], [9.407, 7.653, 16.908], [6.312, 8.296, 14.392], [1.748, 7.391, 13.991], [2.324, 3.588, 11.894], [1.998, 2.319, 17.047], [6.353, 4.138, 16.723], [9.483, 9.305, 11.525], [6.07, 5.669, 14.984], [0.736, 0.002, 18.893], [0.06, 6.916, 12.388]]}, "structure_after_r2SCAN": {"cell_angstrom": [10.5, 10.5, 30.0], "elements": "O O O O O Si O Si O O O O Si O Si O Si O Si O O O O Si O Si Si Si O Si O O O Si O Si Si O Si Si O O Si O O Si O Si O O O O O O O Si Si O O O O Si O O O O O O Si O O Si O O O O Hf O Hf Hf Hf Hf O O O O O O O Hf O O O O O O Hf O Hf Hf O O O O O O Hf O O O O Hf O Hf O O O Hf O Hf O O O O Hf O O O O O Hf Hf Hf O O Hf Hf O O Hf O Hf Hf Hf O La O La Ba O O La La O O La O O La Ba O O O", "tags": "1110100010101001100111111110100100011111110100100011001110100000010000101121112222212122212111212212111121221121212122222211221222121111121121121111111111111111111", "positions_angstrom": [[3.475, 2.24, 9.888], [2.788, 7.587, 10.042], [5.269, 7.189, 11.063], [7.817, 4.798, 8.216], [5.51, 2.992, 17.009], [1.522, 1.25, 6.465], [5.402, 3.393, 7.959], [4.64, 0.647, 6.596], [5.291, 0.574, 13.237], [2.52, 8.545, 5.645], [4.021, 5.05, 9.92], [1.077, 5.396, 6.946], [4.136, 0.78, 9.542], [9.558, 6.74, 8.177], [8.636, 4.002, 7.06], [9.42, 1.278, 9.717], [5.677, 7.49, 14.878], [3.071, 0.876, 6.351], [10.462, 2.067, 8.819], [4.053, 3.473, 19.337], [2.02, 5.051, 14.164], [9.397, 5.303, 10.488], [4.346, 3.987, 13.369], [2.937, 4.675, 12.92], [1.162, 9.704, 13.312], [9.425, 5.917, 12.103], [6.179, 10.163, 14.257], [1.106, 8.886, 6.362], [6.423, 4.999, 11.849], [4.436, 5.568, 5.964], [0.708, 10.421, 5.902], [0.826, 2.942, 9.935], [4.964, 9.688, 5.963], [10.241, 6.297, 6.758], [1.336, 2.779, 5.86], [6.011, 1.044, 11.844], [3.826, 6.499, 10.697], [6.011, 2.662, 11.8], [5.944, 3.88, 12.963], [1.263, 0.802, 13.058], [6.118, 7.849, 16.447], [1.951, 8.24, 16.32], [2.011, 4.146, 6.492], [7.531, 0.624, 11.716], [1.316, 8.785, 7.989], [4.153, 4.334, 8.444], [1.896, 1.078, 11.557], [5.995, 3.208, 6.435], [0.04, 7.7, 5.98], [4.352, 5.691, 7.585], [3.184, 6.117, 12.15], [7.355, 6.66, 9.751], [7.597, 3.036, 6.329], [9.241, 5.176, 6.09], [2.92, 10.218, 9.499], [2.121, 2.486, 10.802], [6.722, 6.465, 11.246], [9.753, 3.099, 7.801], [8.035, 6.911, 12.141], [5.626, 4.54, 5.57], [3.855, 8.33, 7.884], [4.02, 8.399, 6.254], [4.667, 7.1, 5.518], [5.421, 1.825, 5.831], [1.115, 1.322, 8.01], [5.133, 0.354, 10.696], [2.792, 3.655, 7.845], [5.012, 0.698, 8.181], [2.661, 8.774, 8.906], [3.067, 4.83, 5.45], [10.244, 1.439, 12.96], [8.626, 5.834, 9.146], [2.725, 10.601, 16.548], [6.078, 1.158, 20.666], [2.595, 2.835, 24.309], [4.066, 7.82, 14.846], [4.296, 10.17, 20.166], [7.786, 6.316, 18.378], [7.845, 9.232, 23.882], [2.593, 6.646, 22.787], [0.844, 9.233, 23.885], [0.845, 3.982, 23.884], [7.845, 7.759, 22.494], [9.411, 4.566, 12.952], [0.844, 10.484, 22.3], [2.099, 1.671, 14.113], [0.845, 2.511, 22.495], [6.096, 8.087, 24.308], [0.845, 5.234, 22.302], [6.148, 7.642, 18.874], [9.592, 10.526, 24.256], [2.63, 1.132, 20.647], [7.972, 8.835, 18.856], [5.057, 5.963, 18.351], [9.594, 2.835, 24.308], [1.264, 3.417, 19.362], [4.345, 9.232, 23.886], [7.844, 2.51, 22.494], [3.852, 8.993, 16.568], [6.094, 6.646, 22.786], [7.516, 1.014, 18.56], [9.567, 11.208, 20.536], [6.191, 3.937, 20.424], [2.691, 9.048, 20.43], [2.594, 8.086, 24.311], [0.371, 8.908, 18.909], [6.093, 1.397, 22.784], [9.594, 8.085, 24.31], [6.016, 9.089, 20.406], [9.951, 11.277, 16.609], [4.342, 5.232, 22.303], [1.126, 10.178, 20.312], [7.844, 10.483, 22.299], [0.807, 9.848, 17.075], [4.342, 10.482, 22.301], [6.78, 3.432, 14.225], [2.592, 10.527, 24.259], [2.594, 1.397, 22.785], [0.845, 7.76, 22.496], [9.594, 1.397, 22.783], [6.094, 2.836, 24.309], [6.094, 5.278, 24.261], [4.422, 1.015, 18.612], [9.568, 6.59, 20.535], [7.844, 3.982, 23.885], [4.344, 2.51, 22.496], [9.501, 3.964, 20.419], [4.344, 7.758, 22.498], [7.842, 5.233, 22.302], [2.591, 5.277, 24.262], [7.858, 5.027, 20.099], [9.595, 6.646, 22.786], [7.634, 10.344, 20.221], [10.732, 5.822, 18.265], [6.152, 6.496, 20.614], [2.678, 2.222, 18.609], [4.457, 5.208, 20.132], [9.594, 5.275, 24.258], [2.592, 5.966, 20.547], [5.958, 2.497, 18.957], [6.095, 10.528, 24.258], [0.727, 5.171, 20.108], [9.586, 7.402, 18.433], [4.344, 3.981, 23.886], [7.714, 3.683, 18.419], [9.684, 2.326, 18.764], [5.306, 10.3, 15.651], [7.955, 10.072, 16.655], [0.34, 3.221, 15.087], [7.667, 0.173, 14.49], [4.494, 8.8, 18.426], [8.829, 2.629, 11.617], [4.022, 1.953, 15.456], [9.701, 8.457, 16.663], [6.292, 8.59, 13.82], [1.775, 7.496, 14.096], [2.255, 3.689, 11.849], [2.412, 2.848, 16.77], [6.566, 4.904, 16.545], [9.333, 9.383, 11.951], [6.036, 5.996, 14.539], [1.164, 0.763, 18.586], [0.057, 6.987, 12.454]]}, "run_times": ["melt and quench of 2 cells with the learned potential PET-MAD, 64 runs (163 atoms): 2,052 to 6,384 s each on 4 vCPUs (AMD EPYC, Intel Xeon).", "r²SCAN relaxation, 128 runs (163 atoms): 150 to 1,364 s each on 16 vCPUs (AMD EPYC, Intel Xeon).", "HSE06 single point, 4 runs (163 atoms): 572 to 714 s each on 16 vCPUs (AMD EPYC)."]}